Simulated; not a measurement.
{"formula": "La5Mg4Cu", "space_group": "P4/mmm", "property": "plasma frequency and Fermi velocity", "method": {"name": "r²SCAN", "program": "The DFT code and BoltzTraP2 26.3.1", "known_error": "In our tests on 28 metals, its plasma frequencies missed the measured ones by 13% in the median and were mostly too high, most of all in the magnets Fe and FeSn, at 1.7 and 2.6 times the measured."}, "notes": ["BoltzTraP2 interpolated the bands from 84 irreducible k-points. The sums over the Fermi surface are at 300 K, without spin–orbit coupling. The plasma frequency is Drude's, unscreened. All electrons are taken to have one mean free path λ, which isn't calculated. Correlations that make electrons heavier are left out.", "These are the figures of the magnetic order that is given, and can change much with that order."], "caution": "The crystal's structure or ground state is in some doubt; see the notes after the results.", "values": {"plasma_frequency_eV": 3.04, "rms_fermi_velocity_1e5_m_per_s": 3.46, "resistivity_times_mean_free_path_1e-16_ohm_m2": 22.0, "lowest_plasma_frequency_eV": 2.89, "highest_plasma_frequency_eV": 3.32, "resistivity_times_mean_free_path_along_best_axis_1e-16_ohm_m2": 20.8, "resistivity_times_mean_free_path_along_worst_axis_1e-16_ohm_m2": 24.9, "spin_polarisation_of_current_percent": -6}, "structure": {"cell": {"a": 3.867, "c": 20.04}, "sites": [["La", "1a", 0, 0, 0], ["La", "2g", 0, 0, 0.2057], ["La", "2g", 0, 0, 0.419], ["Mg", "2h", 0.5, 0.5, 0.1029], ["Mg", "2h", 0.5, 0.5, 0.3099], ["Cu", "1d", 0.5, 0.5, 0.5]], "relaxed_in": "r²SCAN", "starting_structure": "a calculated one from the Alexandria database"}, "ground_state": {"method": "r²SCAN", "program": "dft", "energy_above_hull_meV_per_atom": 20, "magnetic_order": "ferrimagnetic", "kind_of_order_is_decided_in_this_method": false}, "notes_on_the_results": {"notes": ["The plasma frequency is 2.89 eV in the ab plane and 3.32 along c, with a root mean square of 3.04.", "The resistivity times λ is 20.8 × 10⁻¹⁶ Ω m² in the ab plane and 24.9 along c, with a harmonic mean of 22.0.", "The mean plasma frequency is 2.09 eV for the majority spin and 2.21 eV for the minority spin, which add in squares. In these sums the two spins have 0.41 and 0.47 states per eV and atom, with root-mean-square velocities of 3.48 and 3.45 × 10⁵ m/s. With one relaxation time, the current's spin polarisation is 6%, in favour of the minority spin.", "The remaining notes are on the crystal's structure and ground state.", "The magnetic order is undecided, since the lowest states are too close to rank with confidence. DFT often gives a metal weak moments that the real one lacks, so this one's may not be real."]}, "run_times": {"this_property": ["r²SCAN single point with band energies, 3 runs (10 atoms, 324 k-points, spin-polarised): from 22 s (bands at 44 k-points) to 52 s (bands at 320 k-points) on 16 vCPUs (AMD EPYC), summing to 1.9 min.", "BoltzTraP2, band interpolation and Boltzmann transport, 2 runs (10 atoms): 5 s (22 bands, 44 irreducible k-points) and 5 s (19 bands, 84 irreducible k-points) on 4 vCPUs (AMD EPYC).", "Together these used 31 vCPU-minutes."]}}